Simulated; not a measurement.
{"series": "dissociative adsorption, as the crystal changes (reaction: InCl₃(g) → InCl₂* + Cl*; face: (111)-2×2 with adatoms; cover of the other sites: none; site: an adatom and the nearest rest atom)", "what_changes": "the crystal", "about": "These values are gathered from the members' own records, and the series may have further members that aren't given here. A pair of members is compared in the methods that have both. The methods disagree on it if two put it in opposite orders, each by more than any stated margin, and it's otherwise too close to tell if one is within that margin. Signs are counted likewise. A percentage is null where the mean size is within the margin. Agreement between methods doesn't show that they're right.", "quantities": [{"quantity": "the largest rise on the whole way from the reactants to the products, any desorption included, in eV", "methods_and_checks": ["Plane-wave PAW DFT on slabs in the DFT code, with no zero-point terms. A learned potential proposed the structures, r²SCAN+rVV10 converged them, and any other method is a single point on those. This sort of step missed our check against measurements. Against 3 measured activation energies of hydrides' and HCl's sticking on Si(001) and Ge(001), with zero-point terms added and the lowest of our mechanisms for each, r²SCAN+rVV10 was off by 0.33 eV on average (98% of their mean size), and too low in each. On the same structures the error was 0.26 eV (77%) in HSE06-D3(BJ), 0.21 eV (62%) in rev-vdW-DF2, 0.19 eV (57%) in RPBE. An apparent activation energy of sticking is only a rough measure of the saddle's energy from the gas. RPBE has no dispersion term, so can put a state that dispersion binds, as it does a large adsorbed molecule, far too high. The methods' agreement is therefore also counted without it."], "members": [{"member": "Ge, at an adatom and the nearest rest atom (bare Ge and bare Ge)", "note": "Its own record lists a doubt. Its saddle is very loose, or another motion's.", "r²SCAN+rVV10": 0.36, "HSE06-D3(BJ)": 0.28, "rev-vdW-DF2": 0.35, "RPBE": 0.12}, {"member": "Si, at an adatom and the nearest rest atom (bare Si and bare Si)", "note": "No saddle was found.", "r²SCAN+rVV10": 0.0}]}, {"quantity": "the reaction energy, in eV", "methods_and_checks": ["Plane-wave PAW DFT on slabs in the DFT code, with no zero-point terms. A learned potential proposed the structures, r²SCAN+rVV10 converged them, and any other method is a single point on those. This sort of step missed our check against measurements. Against 3 measured activation energies of hydrides' and HCl's sticking on Si(001) and Ge(001), with zero-point terms added and the lowest of our mechanisms for each, r²SCAN+rVV10 was off by 0.33 eV on average (98% of their mean size), and too low in each. On the same structures the error was 0.26 eV (77%) in HSE06-D3(BJ), 0.21 eV (62%) in rev-vdW-DF2, 0.19 eV (57%) in RPBE. An apparent activation energy of sticking is only a rough measure of the saddle's energy from the gas. RPBE has no dispersion term, so can put a state that dispersion binds, as it does a large adsorbed molecule, far too high. The methods' agreement is therefore also counted without it."], "members": [{"member": "Ge, at an adatom and the nearest rest atom (bare Ge and bare Ge)", "note": "Its own record lists a doubt.", "r²SCAN+rVV10": -1.73, "HSE06-D3(BJ)": -2.03, "rev-vdW-DF2": -1.51, "RPBE": -0.92}, {"member": "Si, at an adatom and the nearest rest atom (bare Si and bare Si)", "r²SCAN+rVV10": -2.73, "HSE06-D3(BJ)": -3.05, "rev-vdW-DF2": -2.55, "RPBE": -1.92}], "agreement": {"margin": 0.03, "all methods but RPBE": {"on_each_member's_sign": {"agree": 2, "disagree": 0}, "on_each_pair's_order": {"agree": 1, "disagree": 0}}, "all methods": {"on_each_member's_sign": {"agree": 2, "disagree": 0}, "on_each_pair's_order": {"agree": 1, "disagree": 0}}, "HSE06-D3(BJ) against r²SCAN+rVV10": {"on_each_member's_sign": {"agree": 2, "disagree": 0}, "on_each_pair's_order": {"agree": 1, "disagree": 0}, "mean_difference": -0.31, "mean_absolute_difference_as_percent_of_the_mean_size": 13.9, "mean_absolute_difference_in_changes_between_members_as_percent_of_their_mean_size": 2.0}, "rev-vdW-DF2 against r²SCAN+rVV10": {"on_each_member's_sign": {"agree": 2, "disagree": 0}, "on_each_pair's_order": {"agree": 1, "disagree": 0}, "mean_difference": 0.2, "mean_absolute_difference_as_percent_of_the_mean_size": 9.0, "mean_absolute_difference_in_changes_between_members_as_percent_of_their_mean_size": 4.0}, "RPBE against r²SCAN+rVV10": {"on_each_member's_sign": {"agree": 2, "disagree": 0}, "on_each_pair's_order": {"agree": 1, "disagree": 0}, "mean_difference": 0.81, "mean_absolute_difference_as_percent_of_the_mean_size": 36.3, "mean_absolute_difference_in_changes_between_members_as_percent_of_their_mean_size": 0.0}}}]}